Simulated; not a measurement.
{"formula": "Y3NiAl3Ge2", "space_group": "P-62m", "property": "shifts of the vibrations at Γ with pressure", "method": {"name": "harmonic modes at Γ, from force constants by perturbation theory in r²SCAN, in cells with 2% less and more volume, with the shape and atoms relaxed", "program": "The DFT code, with our own scripts for the modes and their slopes", "known_error": "In our only test on a metal, Sb, the slope was nearly twice the measured one, while in 14 insulators without moments, half of 62 measured slopes, all under 10 cm⁻¹ per GPa, were met within 0.4."}, "notes": ["A Grüneisen parameter is −d ln ν/d ln V, and a slope is that times the frequency over the bulk modulus, both at zero pressure and 0 K.", "In our tests, two codes' Grüneisen parameters differed by up to 0.15 for lines above 170 cm⁻¹, and mostly by up to 0.4 for those from 90 to 150, and none under 90 was compared. For a line near 90 cm⁻¹ that pressure softens fast, they were −5.9 and −4.4.", "In our tests on 20 non-magnetic metals in r²SCAN, 1.5 times the k-points along each axis changed the highest line's Grüneisen parameter by 3% or less in 18, and by 10 and 14% in the other two.", "The k-points can move a metal's low modes far: in our tests a denser mesh raised one by half in one metal, and made a large imaginary one real in another."], "caution": "Some of these results are doubtful; see the notes after them.", "values": {"highest_mode_slope_cm-1_per_GPa": 5.1, "highest_mode_gruneisen_parameter": 1.39, "least_gruneisen_parameter_of_modes_from_50_cm-1": 1.39, "modes": [{"frequency_cm-1": 115, "symmetry": "E′", "allowed_in": "Raman and infrared", "gruneisen_parameter": 1.5, "slope_cm-1_per_GPa": 1.9, "kinetic_energy_and_motion": "Y 39%, Ni 34%, Ge 23%"}, {"frequency_cm-1": 140, "symmetry": "A1′", "allowed_in": "Raman", "gruneisen_parameter": 1.6, "slope_cm-1_per_GPa": 2.4, "kinetic_energy_and_motion": "Y 99%"}, {"frequency_cm-1": 151, "symmetry": "E′", "allowed_in": "Raman and infrared", "gruneisen_parameter": 1.4, "slope_cm-1_per_GPa": 2.4, "kinetic_energy_and_motion": "Ge 53%, Ni 28%"}, {"frequency_cm-1": 151, "symmetry": "A2″", "allowed_in": "infrared", "gruneisen_parameter": 1.4, "slope_cm-1_per_GPa": 2.3, "kinetic_energy_and_motion": "Ni 69%"}, {"frequency_cm-1": 164, "symmetry": "E″", "allowed_in": "Raman", "gruneisen_parameter": 1.8, "slope_cm-1_per_GPa": 3.2, "kinetic_energy_and_motion": "Y 99%"}, {"frequency_cm-1": 171, "symmetry": "E′", "allowed_in": "Raman and infrared", "gruneisen_parameter": 1.9, "slope_cm-1_per_GPa": 3.5, "kinetic_energy_and_motion": "Ge 57%, Y 30%"}, {"frequency_cm-1": 173, "symmetry": "A2′", "allowed_in": "neither Raman nor infrared", "gruneisen_parameter": 1.61, "slope_cm-1_per_GPa": 3.0, "kinetic_energy_and_motion": "Y 75%, Al 25%"}, {"frequency_cm-1": 184, "symmetry": "E′", "allowed_in": "Raman and infrared", "gruneisen_parameter": 1.8, "slope_cm-1_per_GPa": 3.6, "kinetic_energy_and_motion": "Y 45%, Ge 28%, Al 16%"}, {"frequency_cm-1": 185, "symmetry": "A1″", "allowed_in": "neither Raman nor infrared", "gruneisen_parameter": 1.44, "slope_cm-1_per_GPa": 2.9, "kinetic_energy_and_motion": "Ge 100%"}, {"frequency_cm-1": 220, "symmetry": "A2″", "allowed_in": "infrared", "gruneisen_parameter": 1.51, "slope_cm-1_per_GPa": 3.6, "kinetic_energy_and_motion": "Ge 56%, Y 27%"}, {"frequency_cm-1": 225, "symmetry": "E′", "allowed_in": "Raman and infrared", "gruneisen_parameter": 2.2, "slope_cm-1_per_GPa": 5.4, "kinetic_energy_and_motion": "Al 65%, Y 25%; stretches Al–Ge"}, {"frequency_cm-1": 230, "symmetry": "E″", "allowed_in": "Raman", "gruneisen_parameter": 1.46, "slope_cm-1_per_GPa": 3.7, "kinetic_energy_and_motion": "Al 99%"}, {"frequency_cm-1": 252, "symmetry": "E′", "allowed_in": "Raman and infrared", "gruneisen_parameter": 1.89, "slope_cm-1_per_GPa": 5.2, "kinetic_energy_and_motion": "Al 90%; stretches Al–Ge"}, {"frequency_cm-1": 257, "symmetry": "A2′", "allowed_in": "neither Raman nor infrared", "gruneisen_parameter": 1.41, "slope_cm-1_per_GPa": 4.0, "kinetic_energy_and_motion": "Al 75%, Y 25%; stretches Al–Ge"}, {"frequency_cm-1": 257, "symmetry": "A2″", "allowed_in": "infrared", "gruneisen_parameter": 1.64, "slope_cm-1_per_GPa": 4.6, "kinetic_energy_and_motion": "Al 68%, Y 17%"}, {"frequency_cm-1": 337, "symmetry": "A1′", "allowed_in": "Raman", "gruneisen_parameter": 1.39, "slope_cm-1_per_GPa": 5.1, "kinetic_energy_and_motion": "Al 99%; stretches Al–Ge"}], "bulk_modulus_GPa": 92, "percent_change_of_axes_for_1_percent_of_volume": {"a": 0.38, "c": 0.25}}, "structure": {"cell": {"a": 6.934, "c": 4.165}, "sites": [["Y", "3f", 0.4033, 0, 0], ["Ni", "1a", 0, 0, 0], ["Al", "3g", 0.7736, 0, 0.5], ["Ge", "2d", "1/3", "2/3", 0.5]], "relaxed_in": "r²SCAN", "starting_structure": "a measured one from the Crystallography Open Database"}, "ground_state": {"method": "r²SCAN", "program": "dft", "energy_above_hull_meV_per_atom": 0, "magnetic_order": "none"}, "notes_on_the_results": {"notes": ["If it's really a metal, free electrons largely hide the infrared lines.", "A separate calculation of its harmonic spectrum, by frozen waves, found no imaginary mode at its own wavevectors."]}, "run_times": {"this_property": ["r²SCAN relaxation in a fixed cell, 5 runs (9 atoms, 588 k-points): from 11 s (1 step) to 26 s (3 steps) on 16 vCPUs (Intel Xeon), summing to 84 s.", "r²SCAN DFPT Γ-point phonons with their ground state, 3 runs (9 atoms, 588 k-points): 4.2 to 8.6 min each on 16 vCPUs, summing to 20 min.", "Together these used 5.8 vCPU-hours."]}}